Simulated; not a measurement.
{"material": "amorphous SiO₂/largely crystalline HfO₂ with an oxide layer of 50% Al and 50% Dy", "family": "dipole layers between amorphous silica and largely crystalline hafnia", "design": {"dopant": "Al", "codopant": "Dy", "share": 50}, "added_cations_1e14_per_cm2": {"Al": 3.63, "Dy": 3.63}, "method": "Learned potentials made this structure. NEP89 quenched the two films, and PET-MAD relaxed them, and then, with every mass set to 25 u, melted the middle of the stack at 5000 K, held it at 3200 K for 4.5 ps, cooled it to 1400 K in 9 ps and then to 100 K, and relaxed it. r²SCAN in our DFT code at 500 eV (PAW, Γ point, dipole correction) then relaxed it for up to 12 steps, towards 0.12 eV/Å. Atoms tagged 0 stayed where the potentials put them, and those tagged 2 moved as one body. The undoped stacks' and crystalline oxides' values were calculated beforehand in our DFT code, with the same PAW files. A threshold shift is the vacuum step of a blank, which is the same stack with a layer of HfO₂, less this stack's. The learned potential is poor for open 4f shells, so it melted Y in place of Dy, and only the DFT relaxation tells the two apart. There Dy is trivalent, with its 4f electrons held in the core, so their levels are left out of the gap.", "check_against_measurements": "This method missed its check: for six elements, differences between mean shifts were 0.32 V off, where 0.25 was allowed and predicting no change gives 0.44. That supports a large change's direction, and not its size. The other quantities are unchecked. Measured with Al alone, in other stacks: +40 mV for each 10¹⁴/cm² (Suarez-Segovia et al., IEEE Electron Device Letters), and +0.12 V for 0.56 nm of its oxide (Zheng et al., IEEE Transactions on Electron Devices, 2022). Measured with Dy alone, in other stacks: about −0.25 V from a 1 nm cap, of which an unknown share reached the interface (Van Elshocht et al., Journal of Vacuum Science and Technology B 27, 209, 2009).", "limits": "There is no silicon channel, gate metal or fixed charge, and the layer was put at the interface by hand. The potentials have no explicit long-range electrostatics. PET-MAD's energies favour large dipoles more than r²SCAN's do, so it probably exaggerates differences between layers. The slab's free faces can set its gap. The melt's height is fixed by an assumed volume for each oxide, which the added thickness mostly repeats.", "note": "This is one small glass. Its step scatters from glass to glass by 0.6 to 1.2 V, depending on the layer, so only the mean of many is a prediction. A state's shares are as our DFT code divides it among the atoms, and another division would give other shares.", "caution": "Some of these results are doubtful; see the notes after them.", "zero_of_the_shifts": "The blank only adds HfO₂ to HfO₂, which should shift nothing, yet its vacuum step lies 0.26 ± 0.05 V from that of the stack with no layer, for an unknown cause. So the zero of these shifts is unsure by about that much, and those from the blank were mostly more negative than the measured ones. This layer's mean shift is negative from the blank and positive from the stack with no layer, so the calculation doesn't show which way it moves a threshold.", "threshold_shift_of_all_cells_V": {"mean": -0.203, "standard_error": 0.077, "cells": 127, "mean_from_the_stack_with_no_layer": 0.067}, "r2SCAN": {"vacuum_step_hafnia_less_silica_eV": -0.728, "slab_gap_eV": 4.434, "highest_filled_state_shares": {"O": 0.96, "Si": 0.01, "Hf": 0.03, "Dy": 0.0, "Al": 0.0}, "lowest_empty_state_shares": {"O": 0.38, "Si": 0.0, "Hf": 0.62, "Dy": 0.0, "Al": 0.0}, "threshold_shift_V": -0.765, "largest_force_left_eV_per_angstrom": 0.106, "dopants": {"Al": {"effective_coordination_number": 4.19, "oxygen_bond_angstrom": 1.79, "share_of_its_oxygens_on_Si": 0.47, "share_of_its_oxygens_on_Hf": 0.59}, "Dy": {"effective_coordination_number": 5.66, "oxygen_bond_angstrom": 2.302, "share_of_its_oxygens_on_Si": 0.55, "share_of_its_oxygens_on_Hf": 0.45}}, "Si_O_Si_bridges": 40, "oxygens_on_one_Si": 16, "O_O_bonds": 0}, "HSE06_on_that_structure": {"vacuum_step_hafnia_less_silica_eV": -0.848, "slab_gap_eV": 5.499}, "structure_from_the_learned_potentials": {"cell_angstrom": [10.5, 10.5, 29.0], "elements": "O Si Si O O Si Si O O Si O O Si O O O O O Si O O O O O O O O O Si O O Si O O O Si Si O O O Si O O O Si O O Si O O Si Si Si O Si O O O O Si O O Si Si Si O Si Si O O O O Hf Hf O Hf Hf O O O Hf Hf O O O O O O O O O O Hf O O O Hf Hf Hf O O O O O O Hf O Hf O O O O O O O O O Hf Hf Hf O O O Hf O O O Hf O O Hf Hf Hf O O Hf O O Hf O O Hf O Hf Dy O O O O O O Al O Al Dy Dy Al O O O O Al Dy O", "tags": "10001011111010010011000010101010111011110000100001011100011010100010011012111211221212221212222112122111222112121122222121111112121121222211112211111111111111111111", "positions_angstrom": [[10.438, 10.319, 10.546], [2.773, 7.508, 6.372], [5.548, 6.995, 7.176], [3.584, 1.217, 8.117], [2.24, 0.4, 10.091], [3.217, 6.475, 8.882], [2.407, 5.31, 12.824], [10.283, 2.674, 16.318], [1.878, 9.023, 11.922], [1.38, 10.496, 11.365], [9.474, 3.852, 11.477], [2.497, 7.604, 7.971], [5.309, 10.092, 13.906], [8.548, 8.969, 6.214], [0.393, 4.509, 6.95], [1.368, 6.445, 12.135], [6.854, 7.806, 7.688], [10.115, 5.268, 9.313], [3.758, 0.709, 9.652], [6.746, 6.801, 12.558], [9.142, 8.653, 8.784], [6.147, 5.694, 6.414], [2.276, 0.732, 5.984], [8.913, 0.657, 7.751], [0.926, 0.462, 15.033], [10.33, 0.14, 5.607], [10.453, 2.693, 13.661], [8.212, 4.478, 7.658], [9.113, 2.866, 12.74], [4.796, 1.503, 5.834], [1.505, 5.079, 14.166], [2.027, 4.667, 6.904], [3.135, 7.021, 10.425], [8.63, 1.401, 12.33], [1.568, 1.059, 12.552], [0.05, 9.358, 9.204], [6.495, 3.843, 9.713], [6.02, 0.008, 12.444], [4.63, 9.895, 9.912], [2.784, 4.084, 11.79], [6.69, 4.342, 7.115], [7.545, 0.778, 5.49], [4.416, 7.71, 6.22], [2.776, 3.269, 6.494], [8.224, 7.455, 12.413], [5.593, 3.934, 8.257], [2.401, 5.958, 5.936], [9.656, 5.201, 7.766], [9.346, 6.672, 7.155], [7.562, 2.609, 9.587], [8.824, 0.057, 6.219], [1.205, 1.679, 14.026], [1.732, 7.641, 11.081], [0.769, 8.004, 9.863], [1.202, 10.078, 6.312], [2.55, 5.073, 8.392], [4.798, 6.534, 8.536], [3.826, 6.032, 13.177], [4.129, 1.93, 10.695], [6.364, 1.635, 6.248], [7.511, 5.084, 10.096], [6.475, 1.238, 7.83], [9.08, 5.146, 10.595], [3.366, 1.736, 6.601], [7.773, 1.135, 8.813], [0.888, 9.844, 7.902], [4.175, 3.178, 11.698], [8.456, 7.984, 7.48], [6.737, 3.186, 6.002], [5.454, 4.018, 10.983], [7.56, 0.116, 9.989], [1.851, 8.677, 5.718], [4.498, 8.381, 19.348], [4.593, 2.028, 23.084], [4.69, 4.287, 17.535], [6.44, 0.58, 18.028], [9.156, 6.186, 17.348], [2.842, 0.88, 23.508], [2.743, 7.354, 19.276], [5.568, 7.084, 18.454], [2.84, 9.945, 21.98], [6.346, 9.944, 21.979], [1.375, 10.241, 17.864], [4.593, 3.281, 21.502], [8.262, 6.786, 19.01], [6.345, 8.571, 23.449], [9.843, 8.57, 23.46], [8.104, 8.533, 21.497], [2.936, 4.501, 19.895], [2.841, 6.132, 23.509], [3.521, 1.961, 18.2], [4.593, 0.556, 21.693], [9.84, 4.69, 21.985], [8.092, 5.809, 21.689], [6.344, 0.879, 23.507], [2.834, 9.888, 19.876], [8.055, 8.603, 19.421], [4.592, 7.278, 23.08], [4.574, 3.383, 19.272], [1.085, 8.532, 21.497], [8.095, 3.283, 21.5], [9.831, 9.483, 19.787], [8.852, 0.213, 15.675], [6.114, 4.238, 15.404], [1.092, 0.56, 21.691], [2.84, 4.692, 21.987], [4.592, 5.806, 21.694], [1.17, 8.637, 19.299], [8.38, 1.724, 18.096], [6.344, 3.32, 23.455], [7.576, 6.878, 16.289], [8.095, 0.559, 21.688], [10.107, 5.308, 15.686], [0.341, 6.916, 18.533], [1.092, 3.281, 21.504], [2.839, 8.572, 23.448], [6.343, 6.131, 23.507], [8.095, 2.026, 23.082], [6.343, 4.693, 21.984], [1.261, 5.156, 19.035], [4.594, 8.531, 21.497], [6.181, 2.017, 19.366], [6.32, 9.618, 19.862], [8.126, 8.82, 15.666], [4.696, 3.112, 13.221], [7.668, 9.422, 17.602], [4.548, 9.932, 17.947], [8.094, 7.278, 23.08], [2.15, 2.713, 14.9], [9.838, 3.318, 23.458], [0.336, 6.925, 14.66], [10.404, 0.765, 16.683], [1.089, 7.279, 23.081], [9.968, 7.895, 16.222], [9.84, 6.127, 23.509], [9.843, 9.94, 21.982], [9.843, 0.875, 23.51], [1.09, 5.807, 21.693], [5.831, 5.826, 16.893], [9.895, 4.412, 19.635], [6.502, 9.438, 14.792], [7.986, 3.374, 19.304], [2.843, 3.321, 23.46], [1.092, 2.026, 23.086], [6.092, 4.853, 13.393], [9.07, 7.736, 13.792], [9.162, 6.491, 11.495], [6.193, 1.655, 16.422], [4.794, 6.767, 15.575], [6.349, 4.461, 19.868], [8.0, 3.608, 13.658], [3.753, 7.422, 14.366], [7.862, 8.87, 11.746], [7.673, 0.138, 11.711], [5.481, 8.584, 11.349], [7.95, 2.892, 15.922], [0.916, 3.98, 15.669], [4.465, 8.74, 13.356], [4.391, 0.666, 14.6], [7.929, 4.464, 17.528], [1.535, 4.511, 17.272], [3.045, 0.322, 18.35], [4.386, 2.618, 15.588], [2.086, 7.709, 14.773]]}, "structure_after_r2SCAN": {"cell_angstrom": [10.5, 10.5, 29.0], "elements": "O Si Si O O Si Si O O Si O O Si O O O O O Si O O O O O O O O O Si O O Si O O O Si Si O O O Si O O O Si O O Si O O Si Si Si O Si O O O O Si O O Si Si Si O Si Si O O O O Hf Hf O Hf Hf O O O Hf Hf O O O O O O O O O O Hf O O O Hf Hf Hf O O O O O O Hf O Hf O O O O O O O O O Hf Hf Hf O O O Hf O O O Hf O O Hf Hf Hf O O Hf O O Hf O O Hf O Hf Dy O O O O O O Al O Al Dy Dy Al O O O O Al Dy O", "tags": "10001011111010010011000010101010111011110000100001011100011010100010011012111211221212221212222112122111222112121122222121111112121121222211112211111111111111111111", "positions_angstrom": [[10.465, 10.334, 10.517], [2.773, 7.508, 6.372], [5.548, 6.995, 7.176], [3.584, 1.217, 8.117], [2.337, 0.183, 10.093], [3.217, 6.475, 8.882], [2.398, 5.138, 12.629], [10.301, 2.484, 16.202], [1.774, 8.931, 11.97], [1.405, 10.414, 11.347], [9.565, 3.676, 11.328], [2.497, 7.604, 7.971], [5.307, 9.832, 13.816], [8.548, 8.969, 6.214], [0.393, 4.509, 6.95], [1.343, 6.329, 12.041], [6.854, 7.806, 7.688], [10.115, 5.268, 9.313], [3.819, 0.576, 9.597], [6.771, 6.7, 12.459], [9.142, 8.653, 8.784], [6.147, 5.694, 6.414], [2.276, 0.732, 5.984], [8.913, 0.657, 7.751], [0.874, 0.284, 14.939], [10.33, 0.14, 5.607], [10.401, 2.546, 13.612], [8.212, 4.478, 7.658], [9.118, 2.74, 12.598], [4.796, 1.503, 5.834], [1.559, 4.867, 13.982], [2.027, 4.667, 6.904], [3.13, 7.032, 10.413], [8.628, 1.252, 12.272], [1.599, 1.012, 12.485], [0.05, 9.358, 9.204], [6.488, 3.808, 9.707], [6.041, -0.218, 12.381], [4.714, 9.764, 9.758], [2.741, 3.923, 11.58], [6.69, 4.342, 7.115], [7.545, 0.778, 5.49], [4.416, 7.71, 6.22], [2.776, 3.269, 6.494], [8.246, 7.338, 12.318], [5.593, 3.934, 8.257], [2.401, 5.958, 5.936], [9.656, 5.201, 7.766], [9.346, 6.672, 7.155], [7.575, 2.594, 9.575], [8.824, 0.057, 6.219], [1.17, 1.516, 13.979], [1.697, 7.59, 11.065], [0.754, 7.985, 9.843], [1.202, 10.078, 6.312], [2.55, 5.073, 8.392], [4.798, 6.534, 8.536], [3.82, 5.869, 12.895], [4.209, 1.772, 10.65], [6.364, 1.635, 6.248], [7.515, 5.027, 10.109], [6.475, 1.238, 7.83], [9.098, 5.026, 10.574], [3.366, 1.736, 6.601], [7.773, 1.135, 8.813], [0.888, 9.844, 7.902], [4.154, 3.051, 11.608], [8.456, 7.984, 7.48], [6.737, 3.186, 6.002], [5.423, 3.942, 10.942], [7.547, 0.083, 9.945], [1.851, 8.677, 5.718], [4.478, 8.025, 19.05], [4.641, 1.629, 22.776], [4.721, 3.963, 17.274], [6.443, 0.211, 17.727], [9.234, 5.855, 17.1], [2.89, 0.481, 23.2], [2.665, 6.97, 18.995], [5.402, 6.722, 18.054], [2.888, 9.546, 21.673], [6.394, 9.545, 21.671], [1.379, 9.999, 17.623], [4.641, 2.882, 21.194], [8.08, 6.428, 18.632], [6.393, 8.172, 23.141], [9.891, 8.171, 23.152], [8.152, 8.134, 21.189], [2.979, 4.128, 19.585], [2.889, 5.733, 23.201], [3.626, 1.605, 17.86], [4.641, 0.157, 21.385], [9.888, 4.291, 21.677], [8.14, 5.41, 21.381], [6.392, 0.48, 23.199], [2.896, 9.527, 19.549], [8.108, 8.234, 19.136], [4.64, 6.88, 22.773], [4.636, 3.031, 18.986], [1.133, 8.134, 21.189], [8.143, 2.884, 21.192], [9.856, 9.206, 19.512], [8.853, -0.015, 15.458], [6.184, 3.849, 15.232], [1.14, 0.161, 21.384], [2.887, 4.293, 21.679], [4.639, 5.407, 21.386], [1.153, 8.38, 19.009], [8.545, 1.362, 17.864], [6.392, 2.922, 23.147], [7.671, 6.575, 16.005], [8.143, 0.16, 21.381], [10.055, 5.076, 15.326], [0.19, 6.703, 18.43], [1.14, 2.882, 21.197], [2.886, 8.173, 23.141], [6.391, 5.732, 23.2], [8.143, 1.627, 22.775], [6.391, 4.294, 21.676], [1.347, 5.028, 18.847], [4.642, 8.132, 21.189], [6.272, 1.66, 19.053], [6.341, 9.184, 19.554], [8.199, 8.558, 15.444], [4.608, 3.002, 13.144], [7.747, 9.126, 17.37], [4.581, 9.576, 17.636], [8.142, 6.88, 22.772], [2.138, 2.537, 14.818], [9.886, 2.919, 23.151], [0.427, 6.726, 14.473], [10.303, 0.581, 16.625], [1.137, 6.88, 22.774], [10.052, 7.62, 16.066], [9.888, 5.728, 23.202], [9.891, 9.542, 21.675], [9.89, 0.476, 23.202], [1.138, 5.408, 21.386], [6.009, 5.427, 16.665], [9.931, 4.139, 19.365], [6.483, 9.154, 14.707], [8.071, 3.03, 19.006], [2.89, 2.922, 23.152], [1.14, 1.627, 22.779], [5.991, 4.796, 13.356], [9.138, 7.662, 13.656], [9.219, 6.327, 11.51], [6.276, 1.346, 16.175], [5.058, 6.244, 15.11], [6.4, 4.099, 19.552], [7.966, 3.523, 13.41], [3.854, 7.127, 14.203], [7.919, 8.727, 11.58], [7.679, -0.016, 11.65], [5.508, 8.407, 11.216], [7.992, 2.586, 15.571], [0.884, 3.79, 15.456], [4.481, 8.5, 13.215], [4.368, 0.4, 14.486], [7.957, 4.124, 17.232], [1.42, 4.497, 17.032], [3.08, -0.015, 18.011], [4.408, 2.366, 15.451], [2.223, 7.399, 14.729]]}, "notes_on_the_results": {"known_limit": "Where our DFT code holds a lanthanide's 4f shell in the core, it uses pslibrary's PAW files with an added f projector. That projector was set by agreement with VASP, so a repeat in VASP isn't wholly independent. "}, "run_times": ["melt and quench of 2 cells with the learned potential PET-MAD, 64 runs (164 atoms): 2,225 to 6,183 s each on 4 vCPUs (AMD EPYC, Intel Xeon).", "r²SCAN relaxation in our DFT code, 128 runs (164 atoms): 113 to 864 s each on 16 vCPUs (AMD EPYC, Intel Xeon).", "HSE06 single point in our DFT code, 4 runs (164 atoms): 510 to 821 s each on 16 vCPUs (AMD EPYC, Intel Xeon)."]}